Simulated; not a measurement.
{"formula": "Ba2Au4Zn3Ge", "space_group": "P-4m2", "property": "plasma frequency and Fermi velocity", "method": {"name": "r²SCAN", "program": "The DFT code and BoltzTraP2 26.3.1", "known_error": "In our tests on 28 metals, its plasma frequencies missed the measured ones by 13% in the median and were mostly too high, most of all in the magnets Fe and FeSn, at 1.7 and 2.6 times the measured."}, "notes": ["BoltzTraP2 interpolated the bands from 228 irreducible k-points. The sums over the Fermi surface are at 300 K, without spin–orbit coupling. The plasma frequency is Drude's, unscreened. All electrons are taken to have one mean free path λ, which isn't calculated. Correlations that make electrons heavier are left out."], "values": {"plasma_frequency_eV": 3.63, "rms_fermi_velocity_1e5_m_per_s": 5.62, "resistivity_times_mean_free_path_1e-16_ohm_m2": 22.4, "lowest_plasma_frequency_eV": 2.37, "highest_plasma_frequency_eV": 4.12, "resistivity_times_mean_free_path_along_best_axis_1e-16_ohm_m2": 17.4, "resistivity_times_mean_free_path_along_worst_axis_1e-16_ohm_m2": 52.8}, "structure": {"cell": {"a": 4.693, "c": 10.255}, "sites": [["Ba", "2g", 0, 0.5, 0.2492], ["Au", "1a", 0, 0, 0], ["Au", "1b", 0.5, 0.5, 0], ["Au", "2g", 0, 0.5, 0.6217], ["Zn", "1c", 0.5, 0.5, 0.5], ["Zn", "2g", 0, 0.5, 0.8791], ["Ge", "1d", 0, 0, 0.5]], "relaxed_in": "r²SCAN", "starting_structure": "a calculated one from the Alexandria database"}, "ground_state": {"method": "r²SCAN", "program": "dft", "energy_above_hull_meV_per_atom": 46, "magnetic_order": "none"}, "notes_on_the_results": {"notes": ["The plasma frequency is 4.12 eV in the ab plane and 2.37 along c, with a root mean square of 3.63. On their own k-mesh, these sums have 0.36 states per eV and atom at the Fermi level.", "The resistivity times λ is 17.4 × 10⁻¹⁶ Ω m² in the ab plane and 52.8 along c, with a harmonic mean of 22.4."]}, "run_times": {"this_property": ["r²SCAN single point with band energies (10 atoms, 196 k-points, bands at 40 k-points): 33 s on 4 vCPUs (AMD EPYC).", "r²SCAN single point with band energies, 4 runs (10 atoms, 196 k-points): from 17 s (bands at 105 k-points) to 42 s (bands at 320 k-points) on 16 vCPUs (AMD EPYC), summing to 1.9 min.", "BoltzTraP2, band interpolation and Boltzmann transport, 3 runs (10 atoms, 7 bands): from 4 s (40 irreducible k-points) to 4 s (228 irreducible k-points) on 4 vCPUs (AMD EPYC), summing to 12 s.", "Together these used 34 vCPU-minutes."]}}